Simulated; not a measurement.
{"formula": "Ag2TiF6", "space_group": "P4_2/mnm", "property": "effective masses", "method": {"name": "r²SCAN without spin–orbit coupling or phonons, as the bare bands' conductivity masses, averaged over each edge's carriers at 300 K", "program": "The DFT code and BoltzTraP2 26.3.1"}, "notes": ["A carrier's mass is the harmonic mean over directions.", "The distance to the next band is the least at one k-point, among the states within 0.1 eV of the edge.", "A density-of-states mass gives the effective density of states at 300 K, and can lie under the conductivity mass where a band isn't parabolic.", "The remaining notes are on the crystal's structure and ground state.", "r²SCAN puts Cu's and Ag's filled d levels too high, so such a compound's gap is typically 1 to 2 eV too narrow, and can close."], "caution": "Some of these results are doubtful; see the notes after them.", "values": {"electron_mass_mₑ": 6.7, "electron_masses_by_direction_mₑ": {"in the ab plane": 9.9, "along c": 4.1}, "electron_density_of_states_mass_mₑ": 5.3, "effective_density_of_conduction_states_at_300_K_per_cm3": 3e+20, "conduction_bottom_at": "Γ", "distance_to_the_next_conduction_band_eV": 0.05, "hole_mass_mₑ": 11, "hole_masses_by_direction_mₑ": {"in the ab plane": 20, "along c": 5.9}, "hole_density_of_states_mass_mₑ": 17, "effective_density_of_valence_states_at_300_K_per_cm3": 1.7e+21, "valence_top_at": "Γ", "distance_to_the_next_valence_band_eV": 0.0}, "structure": {"cell": {"a": 5.188, "c": 10.321}, "sites": [["Ag", "4e", 0, 0, 0.3406], ["Ti", "2a", 0, 0, 0], ["F", "4f", 0.2548, 0.2548, 0], ["F", "8j", 0.3226, 0.3226, 0.3683]], "relaxed_in": "r²SCAN", "starting_structure": "a calculated one from the Alexandria database"}, "ground_state": {"method": "r²SCAN", "program": "dft", "energy_above_hull_meV_per_atom": 11, "magnetic_order": "none"}, "notes_on_the_results": {"notes": ["The remaining notes are on the crystal's structure and ground state.", "The crystal lies 11 meV per atom above another structure of this formula, one built by analogy with a form of Li₂HfF₆, in space group P-31m."], "on_the_method": {"known_error": "We have no test on bands as narrow as its electrons' and holes', whose masses depend strongly on the functional, and whose real carriers often hop as small polarons."}}, "run_times": {"this_property": ["r²SCAN single point with band energies, 2 runs (18 atoms, 36 k-points): 7 s (bands at 1 k-point) and 13 s (bands at 30 k-points) on 4 vCPUs (AMD EPYC).", "r²SCAN single point with band energies, 4 runs (18 atoms, 36 k-points): from 9 s (bands at 96 k-points) to 22 s (bands at 320 k-points) on 16 vCPUs (AMD EPYC), summing to 66 s.", "BoltzTraP2, band interpolation and Boltzmann transport (18 atoms, 15 bands, 253 irreducible k-points): 6 s on 4 vCPUs (AMD EPYC).", "Together these used 19 vCPU-minutes."]}}